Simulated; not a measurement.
{"property": "binding energies and charge levels of a defect pair", "host": "crystalline InGaZnO₄, with Ga and Zn ordered in rows", "formula": "InGaZnO4", "space_group": "P2/m", "defect": "Sn on a site of Ga next to an interstitial H", "symbol": "Sn_Ga–H_i", "method": "The defects' values and the gaps are calculated by DFT, and not measured. The main ones are the hybrid HSE06's, with PBE0's and r²SCAN's beside them where those were obtained. The program is the DFT code, a plane-wave PAW code, at 420 eV, with one mean-value k-point in each supercell. In every functional the cell is held at r²SCAN's lattice, and the host's sites and the distances between them are r²SCAN's. At each charge r²SCAN relaxed many starts in the small cell (sites, bonds made or broken, spins and random moves), and the best of those in the main cell. HSE06 then relaxed the best few at the charges that might be stable, with further starts where a carrier might settle on one atom. PBE0, whose gap is wider, relaxed HSE06's lowest states again. Charged cells have Kumagai and Oba's correction (Phys. Rev. B 89, 195205), by our own code, with the static permittivity. Band edges are the perfect crystal's in the same functional, a hybrid's from a coarse mesh plus r²SCAN's change to a fine one, and they aren't shifted to the measured gap. As a check of the size, r²SCAN's lowest structures were relaxed again in the large cell. There is no spin–orbit coupling, dispersion term or vibrational energy. Each run's spin is collinear and fixed. Open shells with no net spin were tried only on dangling bonds in a covalent crystal, or where some moments had turned over by themselves. Holes on separate anions were mostly tried only with parallel spins, so their net spin is undecided.", "known_error": "Against 60 measured levels of pairs, most of them in Si and none a deep one in an oxide, this method's HSE06 missed by 0.09 eV on average and by at most 0.42, so close levels or spins may be in the wrong order, and 14 of the 60 came out metastable or at or beyond a band's edge. Against 18 measured binding energies HSE06 missed by 0.21 eV on average and by at most 0.74, nearly always binding too strongly. Other functionals' values weren't checked against measurements. Levels in wide-gap oxides and nitrides are probably less sure, since they move with the share of exact exchange. The large cell moved about 95% of r²SCAN's levels and bindings by 0.09 eV or less, though it tends to move a layered host's further. Searching 61 defects again, with three times the random moves, found a lower state in HSE06 for 5 of them, by 0.2 to 0.5 eV, and at 7 of 183 stable charges.", "definitions": "The two parts are nearest neighbours of their kinds of site, and an interstitial lies beside its partner or on an atom beside it. A binding energy is the separate parts' energy less the pair's, so it's positive where they attract. At a fixed charge the parts share it in the cheapest way that their counted states allow, which may leave a hole (h⁺) or an electron (e⁻) to the crystal. At a given Fermi level each has its own stable charge, and electrons come and go at that level. A neutral defect is the lowest of its neutral state and its charged ones with their carriers given to the crystal, at the band's edge or self-trapped. Each charge has the lowest sites, shape and spin that were found for it, so a level may join states on unlike sites. Levels are thermodynamic. Stable charges, structures and unlabelled values are HSE06's. A level at or just beyond an edge is of a localised state, and may lie inside the real gap, above all where HSE06's is too narrow. Another functional's values are for the same charges, from its own valence band, and may lie outside its own gap. They're left out where no such state was obtained in it, or its lowest isn't counted. A state isn't counted if a carrier has over 30% of its weight spread on the far half of the atoms, so shallow, hydrogen-like levels are missing, and such a donor or acceptor shows as charged across the gap. Nor is one in which the host breaks down at an extreme charge, by joining its anions with more holes than the parts bring or by further atoms leaving their sites, though most that have a milder charge's shape do count, as do most pairs with v_O at +2. Such states weren't searched in full. A state's energy is its cell's less the perfect cell's, with its electrons exchanged at the valence band's top and no reservoir for its atoms. Its nearest atoms are in Å from its middle. An atom's moment is the spin in its share of the cell, which can be a neighbour's dangling bond's. A small v is a vacancy.", "notes_with_values_in_HSE06_unless_they_name_another_method": [], "band_gap_eV": {"HSE06": 2.98, "PBE0": 3.68, "r2SCAN": 1.78}, "binding_energies": {"at_fixed_charge": [{"reaction": "Sn_Ga(+1) + H_i(+1) → Sn_Ga–H_i(+2)", "binding_eV": {"HSE06": -0.44, "PBE0": -0.45, "r2SCAN": -0.46, "r2SCAN_in_the_large_cell": -0.46}}, {"reaction": "Sn_Ga(+1) + H_i(+1) + 2 e⁻ → Sn_Ga–H_i(0)", "binding_eV": {"HSE06": -0.17}}], "by_fermi_level_in_HSE06": [{"fermi_level": "the valence band's top", "reaction": "Sn_Ga(+1) + H_i(+1) → Sn_Ga–H_i(+2)", "binding_eV": {"HSE06": -0.44}}, {"fermi_level": "mid-gap", "reaction": "Sn_Ga(+1) + H_i(+1) → Sn_Ga–H_i(+2)", "binding_eV": {"HSE06": -0.44}}, {"fermi_level": "the conduction band's bottom", "reaction": "Sn_Ga(+1) + H_i(+1) + 2 e⁻ → Sn_Ga–H_i(0)", "binding_eV": {"HSE06": -0.17}}], "between_neutral_defects_in_HSE06": {"binding_eV": {"HSE06": -0.17}, "with_their_carriers_in_the_crystal": ["Sn_Ga(+1)", "H_i(+1)"]}}, "stable_charges_in_HSE06": [2, 0], "charge_transition_levels": [{"transition": "(+2/0)", "above_valence_band_eV": {"HSE06": 2.85, "PBE0": 3.23, "r2SCAN": 1.83, "r2SCAN_in_the_large_cell": 1.81}, "below_conduction_band_in_HSE06_eV": 0.13}], "levels_of_metastable_charges_between": [{"transition": "(+1/0)", "above_valence_band_eV": {"HSE06": 2.22}, "below_conduction_band_in_HSE06_eV": 0.76}], "parts_alone": {"Sn_Ga": {"stable_charges_in_HSE06": [1], "charge_transition_levels": []}, "H_i": {"stable_charges_in_HSE06": [1], "charge_transition_levels": []}}, "states": [{"method": "HSE06", "charge": 2, "stable_for_fermi_levels_eV": [0.0, 2.85], "net_spin_μB": 0, "structure": "One Sn lies on a 5-fold site of Ga, with 5 O at 1.97 to 2.13 Å. One H lies between the sites, with 1 O at 0.98 Å. Those two atoms are 2.99 Å apart.", "energy_eV": {"HSE06": -2263.688}, "of_which_Kumagai_Oba_correction_eV": 0.701, "nearest_atoms": ["Sn -1.31 -0.22 -0.68", "H 1.31 0.22 0.68", "O 1.86 -0.14 1.42", "O 0.44 0.68 -0.71", "O -1.32 -2.19 -0.91", "O -3.02 0.76 -0.91", "Zn 2.11 -0.29 -1.08", "O -1.39 -0.23 1.34", "O -1.26 -0.18 -2.81", "In 0.23 0.79 2.68", "O 0.29 2.60 1.45", "O 3.68 0.77 -0.87", "Zn 0.31 2.66 -0.54", "In 3.63 0.78 2.40", "O 1.88 -2.18 -1.00", "In 1.91 -2.17 2.40"], "next_state_found": {"method": "HSE06", "higher_by_eV": {"HSE06": 0.06}, "net_spin_μB": 0, "structure": "One Sn lies on a 5-fold site of Ga, with 5 O at 1.96 to 2.12 Å. One H lies between the sites, with 1 O at 0.97 Å. Those two atoms are 2.92 Å apart."}}, {"method": "HSE06", "charge": 1, "stable_for_fermi_levels_eV": null, "net_spin_μB": 1, "structure": "One Sn lies on a 5-fold site of Ga, with 5 O at 1.97 to 2.11 Å and 1 H at 2.51 Å. One H lies between the sites, with 1 O at 0.99 Å. Those two atoms are 2.51 Å apart. No atom near it has a moment of 0.1 μB.", "energy_eV": {"HSE06": -2260.211}, "of_which_Kumagai_Oba_correction_eV": 0.251}, {"method": "HSE06", "charge": 0, "stable_for_fermi_levels_eV": [2.85, 2.98], "net_spin_μB": 0, "structure": "One Sn lies on a 5-fold site of Ga, with 1 H at 1.76 Å and 5 O at 2.02 to 2.15 Å. One H lies between the sites, with 1 Sn at 1.76 Å, 2 Zn at 1.90 to 1.91 Å and 3 O at 2.18 to 2.28 Å. Those two atoms are 1.76 Å apart.", "energy_eV": {"HSE06": -2257.989}, "of_which_Kumagai_Oba_correction_eV": 0, "nearest_atoms": ["Sn 0.75 0.43 -0.15", "H -0.75 -0.43 0.15", "Zn -0.76 -2.32 -0.08", "Zn -2.39 0.50 -0.09", "O 2.49 1.44 -0.42", "O 0.94 0.55 1.89", "O -0.79 1.77 -0.43", "O 1.14 -1.57 -0.44", "O 0.91 0.53 -2.30", "O -2.55 -1.47 -0.51", "O -2.36 0.56 1.91", "O -0.70 -2.32 1.93"], "next_state_found": {"method": "HSE06", "higher_by_eV": {"HSE06": 0.37}, "net_spin_μB": 0, "structure": "One O lies between the sites, with 1 H at 0.97 Å, 1 Ga at 1.85 Å and 2 Zn at 1.95 to 2.33 Å. One Sn lies on a 5-fold site of Ga, with 4 O at 2.08 to 2.35 Å. One H lies between the sites, with 1 O at 0.97 Å. A 4-fold site of O is empty, 1.43 Å from the O, 1.63 Å from the Sn and 1.87 Å from the H."}}], "search": {"charges_tried": [-2, -1, 0, 1, 2], "r2SCAN_relaxations_in_the_small_cell": 311, "r2SCAN_relaxations_in_the_main_cell": 24, "HSE06_relaxations": 11}, "host_crystal": {"lattice": "relaxed in r²SCAN", "primitive_cell_Å": ["6.6339 0.0247 0.0277", "-1.6478 2.8541 0.0000", "1.6985 0.9806 8.6079"], "atoms_Å": ["Ga 1.6543 2.8578 0.0470", "In 1.6927 2.8800 5.5759", "Ga 0.0327 1.9216 2.4968", "O 1.6350 2.8467 2.2002", "O 0.0520 1.9327 0.3436", "O 6.6606 1.9428 4.4664", "O 5.0066 0.9878 6.7130", "Zn 1.6929 0.9774 8.5639", "In 5.0097 2.8923 5.5897", "Zn 3.3403 1.9285 2.5878", "O 5.0529 2.9173 2.3209", "O 3.2680 1.8868 0.2505", "O 3.3670 1.9440 4.5695", "O 1.6662 0.9620 6.5822"], "static_permittivity_in_r2SCAN_xx_yy_zz": [9.2, 9.1, 17.2], "supercells": {"small": {"atoms": 84, "nearest_image_Å": 9.9}, "main": {"atoms": 168, "nearest_image_Å": 13.2, "matrix": [[-2, -3, 1], [0, 3, -1], [-1, -3, -1]], "k_point": [0.147, 0.187, -0.292]}, "large": {"atoms": 336, "nearest_image_Å": 17.3}}}, "run_times": ["search of many r²SCAN relaxations, four at a time, in the small cell, 9 runs (84 to 85 atoms): 1,216 to 2,041 s each on 16 vCPUs (AMD EPYC).", "r²SCAN relaxation, in the main cell, 25 runs: 83 to 546 s each on 8 vCPUs (AMD EPYC, Intel Xeon).", "HSE06 band edges, in the primitive cell (14 atoms): 20 s on 32 vCPUs (AMD EPYC).", "r²SCAN band edges, in the primitive cell, 2 runs (14 atoms): 8 to 75 s each on 32 vCPUs (AMD EPYC).", "HSE06 relaxation, in the main cell, 12 runs: 7 to 17 s each on one H100.", "r²SCAN relaxation, in the large cell: 64 s on 32 vCPUs (AMD EPYC).", "r²SCAN relaxation, in the large cell, 2 runs: 6 to 7 s each on one H100.", "PBE0 relaxation, in the main cell, 3 runs: 7 s each on one H100.", "PBE0 band edges, in the primitive cell (14 atoms): 19 s on 32 vCPUs (AMD EPYC)."]}